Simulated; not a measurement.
{"step": "Ru(cymene)* → Ru* + cymene*", "abbreviations": {"cymene": "p-cymene, C10H14"}, "face": "Ru(10-15)", "about": "Part of a network of reactions for the thermal atomic layer deposition of Ru on itself. The slab was cut from the crystal at rev-vdW-DF2's lattice (a = 2.711, c = 4.276 Å), and is 7.2 Å thick, with its lowest 50% of atoms held. It has narrow (0001) terraces, between steps of both close-packed sorts. In rev-vdW-DF2's tests of this slab with Cl, CO and an adatom, a finer k-mesh than the energies' moved an energy of adsorption by up to 0.01 eV (0.6%), a wider cell (where the site was the same) by 0.01 eV (0.6%), and more held layers by 0.13 eV (7.0%), where the percentages are of those energies' mean size.", "method": "Plane-wave PAW DFT in our DFT code. rev-vdW-DF2 made the structures and vibrations, from starts that learned potentials proposed, and r²SCAN+rVV10, optB88-vdW and RPBE are single points on those structures. optB88-vdW is close kin to rev-vdW-DF2, so their agreement shows little, and RPBE has no dispersion, so it binds large fragments too weakly. A star marks what is adsorbed. Each fragment is alone in its cell on a clean face, where a film that grows is crowded and rough. Energies are electronic, with no zero-point energy unless they say so. The slab is Ru100, with its lowest 50 atoms held, in a cell of 1.69 nm² by 25 Å, with a dipole correction. Its k-mesh is 2×2 shifted for structures and 2×2 shifted for energies, which are extrapolated from a Gaussian smearing of 0.2 eV. Each energy had a search for lower electronic states. rev-vdW-DF2's also tested for a magnet, and the other methods have spin only where it found one. Wavenumbers are with the slab held still, so by the reduced mass the stretch of a bond to one of its atoms is too low, by up to about half where that atom is much the lighter. Reactants and products are each at their lowest found, and apart, from runs that aren't among those timed here. Atoms count as bonded within 1.22 times the sum of their covalent radii plus 0.1 Å, and hollows of different stacking aren't told apart.", "search": "The learned potential PET-MAD began 32 scans, and refined the lowest, which it also tried at 24 other places. Another learned potential climbed from 32 copies of the lowest tops. DFT tried 3 of the lowest paths, and a lower one may exist. Moves between sites and conformers are taken to be faster than the step. One calculator jumped between all these structures, which is the likely cause of any warning on its trajectory's energy.", "known_errors": ["Against 15 barriers of small molecules on Ru, Rh, Ir and NiAl, derived from measurements (three are those of functionals that match molecular beams, one of them RPBE), the mean absolute error was 0.41 eV (46% of the mean size) in rev-vdW-DF2, 0.50 (55%) in r²SCAN+rVV10, 0.35 (39%) in optB88-vdW and 0.16 (18%) in RPBE. On average rev-vdW-DF2 put the 7 from the gas 0.56 eV (77%) too low, the 5 splittings on the surface 0.29 eV (31%) too low and the 3 recombinations 0.28 eV (22%) too high. In rev-vdW-DF2, 29 differences between them of over 0.2 eV (0.87 on average) were 58% off, and 86% had the right sign. So rev-vdW-DF2 missed our pass mark (0.2 eV and 25%, with differences under 50% off and 85% right in sign). RPBE met it. Trends between faces are barely tested. No measured case had a halogen, a precursor or a large ligand, or was on Mo or a silicide.", "In all 26 whole reactions that were checked against tabulated enthalpies (of metal halides, carbonyls and RuO₄), all four methods put the way from the gaseous precursor to the film too far uphill, by a mean 1.6 to 1.9 eV a molecule (47% to 57% of the mean size). Their spread doesn't show this error, and how it's shared among the steps is unknown.", "A random 162 steps were searched again on PET-MAD alone, about three times as hard and from another seed. In rev-vdW-DF2 its top was over 0.1 eV lower (about 14% of a typical barrier) in 24, and that much higher in 11. Only 10 of the lower ones were converged saddles that lead to the products, and those were at most 0.5 eV lower.", "As a test of the program alone, VASP made r²SCAN+rVV10 single points on the same structures for 1099 steps of smaller fragments without spin. Its barriers differed from our DFT code's by a mean 0.004 eV (0.6% of their mean size), and by at most 0.03."], "outcome": "The top is a saddle that was converged on DFT's forces, with a negative curvature along its mode. DFT relaxations from its two sides gave the structures before and after it. Those could stop at 0.05 eV/Å, so either may be a shelf and no true minimum. It's the highest point of a path of several stages, not all of which DFT followed. The Ru–C distance is already 2.68 Å in the minimum before this saddle, which is past what counts as a bond. ", "top_above_the_reactants_eV": {"r²SCAN+rVV10": 1.38, "optB88-vdW": 1.17, "RPBE": 1.26}, "reaction_energy_eV": {"rev-vdW-DF2": 0.21, "r²SCAN+rVV10": 0.23, "optB88-vdW": 0.19, "RPBE": 0.09, "range": "0.14 eV, 78% of their mean size (0.04 eV without RPBE)", "signs": "agree"}, "rates": {"about": "By transition-state theory, at kT/h over the highest in free energy of the top and the two sides, with no tunnelling, diffusion or count of equivalent paths. Where two fragments meet, a constant is per site, and is to be multiplied by both coverages. The adsorbate's atoms vibrate harmonically on a rigid slab, with imaginary modes and those under 50 cm⁻¹ raised to that, which understates the entropy of what is loosely bound.", "°C": [200, 300, 400], "forward": {"rev-vdW-DF2_zero_point_change_to_the_top_eV": -0.04, "rev-vdW-DF2_prefactor_over_the_top_at_300_°C_per_s": "2.9e+13", "log10_rate_constant_per_s": {"rev-vdW-DF2": [0.2, 2.6, 4.3], "r²SCAN+rVV10": [-0.9, 1.6, 3.5], "optB88-vdW": [1.3, 3.5, 5.0], "RPBE": [0.3, 2.7, 4.3], "range": [2.2, 1.9, 1.5], "range_without_RPBE": [2.2, 1.9, 1.5]}}, "backward": {"rev-vdW-DF2_zero_point_change_to_the_top_eV": -0.04, "rev-vdW-DF2_prefactor_over_the_top_at_300_°C_per_s": "1.6e+13", "log10_rate_constant_per_s": {"rev-vdW-DF2": [2.3, 4.2, 5.6], "r²SCAN+rVV10": [1.4, 3.5, 5.0], "optB88-vdW": [3.2, 5.0, 6.3], "RPBE": [1.1, 3.3, 4.8], "range": [2.1, 1.7, 1.5], "range_without_RPBE": [1.8, 1.5, 1.3]}}}, "in_rev-vdW-DF2": {"apart": {"Ru(cymene)*": "Ru to 5 Ru; C to 1 Ru (×5)", "Ru*": "Ru to 5 Ru", "cymene*": "C to 1 Ru (×6); H to 1 Ru"}, "along_the_path": {"before": {"eV_against_the_top_on_the_structures_mesh": -0.54, "parting_Ru1–C7_Å": 2.68, "bonded": "Ru to 5 Ru; C to 1 Ru (×4)"}, "top": {"eV_against_the_top_on_the_structures_mesh": 0.0, "parting_Ru1–C7_Å": 3.7, "bonded": "Ru to 5 Ru; C to 1 Ru (×5); C to 2 Ru"}, "after": {"eV_against_the_top_on_the_structures_mesh": -0.97, "parting_Ru1–C7_Å": 5.78, "bonded": "Ru to 5 Ru; C to 1 Ru (×4)"}}, "at_the_top": {"bonds_to_the_slab_Å": {"Ru1–Ru(s)": [2.46, 2.49, 2.58, 2.61, 2.62], "C6–Ru(s)": [2.41], "C7–Ru(s)": [2.47], "C9–Ru(s)": [2.47], "C11–Ru(s)": [2.52], "C22–Ru(s)": [2.3], "C24–Ru(s)": [2.27, 2.53]}, "own_bonds_Å": {"C2–C6": 1.5, "C6–C7": 1.41, "C7–C9": 1.43, "C9–C11": 1.44, "C11–C12": 1.51, "C12–C14": 1.53, "C12–C18": 1.53, "C11–C22": 1.42, "C6–C24": 1.43, "C22–C24": 1.44}, "bader_charge_e": -0.24, "bader_charges_e": {"Ru1": -0.09, "C2": 0.01, "C6": -0.03, "C7": -0.08, "C9": -0.13, "C11": -0.04, "C12": 0.05, "C14": 0.01, "C18": 0.02, "C22": -0.1, "C24": -0.16}, "work_function_eV": {"clean": 4.87, "with_it": 4.06}, "d_band_centre_of_the_bonded_atoms_when_clean_eV": -1.41, "largest_move_of_a_slab_atom_Å": 0.17, "wavenumbers_cm-1": "48i 53 67 79 85 121 126 128 148 159 179 191 205 235 256 283 330 333 374 402 423 456 514 552 603 648 686 777 815 859 868 877 884 945 964 972 1000 1027 1045 1092 1106 1109 1171 1189 1199 1255 1286 1311 1326 1345 1351 1365 1397 1419 1423 1426 1433 1442 1446 1458 1483 2484 2841 2908 2915 2922 2965 2981 2987 2993 2994 3001 3032 3058 3084", "structure_Å": "Ru1 0.00 0.00 0.53; C2 2.21 -4.87 2.18; H3 2.10 -5.07 3.26; H4 2.67 -5.75 1.71; H5 1.20 -4.75 1.75; C6 3.04 -3.64 1.98; C7 2.45 -2.36 1.98; H8 1.36 -2.29 2.01; C9 3.21 -1.15 2.07; H10 2.72 -0.24 2.41; C11 4.65 -1.23 2.04; C12 5.52 0.00 2.15; H13 5.80 0.32 1.09; C14 4.80 1.21 2.74; H15 3.93 1.52 2.15; H16 4.48 1.02 3.78; H17 5.49 2.07 2.76; C18 6.85 -0.26 2.85; H19 7.49 -0.97 2.30; H20 7.42 0.69 2.92; H21 6.69 -0.63 3.88; C22 5.24 -2.52 1.91; H23 6.33 -2.61 1.92; C24 4.46 -3.72 1.90; H25 4.97 -4.69 2.08; Ru(s) 0.66 -1.31 -1.47; Ru(s) -0.71 1.19 -1.50; Ru(s) -2.00 -1.14 -0.69; Ru(s) 2.54 -0.16 -0.09; Ru(s) 1.26 2.15 -0.13; Ru(s) 3.93 -2.57 0.02; Ru(s) 5.25 -5.01 -0.13"}}, "notes": ["Whatever has over nine atoms other than H is in a wider cell than the rest. Each energy is taken against its own cell's clean slab."], "doubts": ["Some of these results are doubtful; see the notes after them."], "notes_on_the_results": {"doubts": ["Ru(cymene)* has a ring that lies on the slab, and holds its Ru by only one carbon, so it's well on the way to splitting."]}, "run_times": ["a search for a fragment's poses with the learned potential PET-MAD (125 atoms): 1,445 s on 16 vCPUs (Intel Xeon).", "a search for a step's saddles with the learned potential PET-MAD, 2 runs (125 atoms): 1,482 to 2,630 s each on 16 vCPUs (AMD EPYC).", "rev-vdW-DF2 search for a saddle and its ends in our DFT code, with the learned potential PET-MAD choosing the steps, 5 runs (125 atoms): 1,672 to 8,556 s each on 16 vCPUs (AMD EPYC, Intel Xeon).", "rev-vdW-DF2 relaxation of a slab in our DFT code (100 atoms): 60 s on 16 vCPUs (AMD EPYC).", "rev-vdW-DF2 single point on a slab in our DFT code, with a search for lower electronic states, 3 runs (100 to 125 atoms): 44 to 1,295 s each on 16 vCPUs (AMD EPYC, Intel Xeon).", "r²SCAN+rVV10 single point on a slab in our DFT code, with a search for lower electronic states, 2 runs (100 to 125 atoms): 226 to 375 s each on 16 vCPUs (AMD EPYC).", "optB88-vdW single point on a slab in our DFT code, with a search for lower electronic states, 2 runs (100 to 125 atoms): 54 to 136 s each on 16 vCPUs (AMD EPYC).", "RPBE single point on a slab in our DFT code, with a search for lower electronic states, 2 runs (100 to 125 atoms): 59 to 164 s each on 16 vCPUs (AMD EPYC, Intel Xeon).", "searches for saddles and their ends with a learned potential, and not DFT (125 atoms): 36 s on one shared H100.", "rev-vdW-DF2 force constants of an adsorbate by finite differences in our DFT code, 5 runs (125 atoms): 1,412 to 2,485 s each on 16 vCPUs (AMD EPYC, Intel Xeon)."]}